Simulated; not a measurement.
{"film": "amorphous In–Ga oxide (In:Ga = 1:1)", "defect": "an oxygen vacancy", "method": "Plane-wave PAW DFT in VASP 6.6.1, with the potentials In_d, Ga_d_GW, Zn, O and H, at 450 eV, in a periodic amorphous cell of about 72 metal atoms, made self-consistent at the one k-point (¼, ¼, ¼). Each run begins with a rough one in PBEsol, which in a charged cell gives a BRMIX warning, as it starts from neutral atoms. Every run is a single point at a structure that r²SCAN relaxed in our DFT code, in a cell that a learned potential had quenched. A defect's structure is a minimum from a search about one site. It needn't be the lowest there, nor its charge the stable one. The cell has one defect for about 100 O, and a uniform background cancels any charge. Its O are matched to the perfect film's by the least movement, which also names any vacant site, and a distance from the defect is from the nearest of that site and its H. r²SCAN and LAK are meta-GGAs, and HSE06 is a screened hybrid. A shift is a core electron's binding energy, as XPS sees it, less its element's mean in the perfect cell. An initial-state shift has no hole, and is that of the depth of r²SCAN's 1s level, for the metals too. A shift with the hole comes from the cost in total energy of taking an electron from one atom's O 1s, In 3d, Ga 2p or Zn 2p shell and out of the cell, while the valence electrons relax, without spin, and the atoms and the other core electrons are held. That cost less the 1s level's depth is set against its mean over eight O, or two atoms of that metal, drawn at random from the perfect cell, and the difference is added to the initial-state shift. A defect's cell is aligned with the perfect one on the levels of the half of the atoms that lie furthest from the defect. The atoms described are any hydroxyl's O, the nearest metal to any H on metal and, where electrons are trapped, the nearby metal or pair of metals whose spheres gain most s electrons in r²SCAN. Beside an H, those must also match the metals that hold the electrons in our DFT code. If that leaves no O or no metal, the most changed one is added, which is that within 4 Å whose 1s level the defect moves most, up or down. In, Ga and Zn count as bonded to O within 2.65, 2.35 and 2.5 Å, and to H within 2.45, 2.2 and 2.25, and H to O within 1.3.", "film's_making": "The film is modelled by 8 cubic, periodic and stoichiometric cells of 180 atoms, with no surface and no hydrogen of their own. A learned potential cooled each from a melt, at 10 K/ps from 1,900 to 700 K, at no pressure. r²SCAN relaxed the cells to zero pressure, though a cube keeps a shear stress of about 1 GPa, and aged them: it put a vacancy (neutral, and +2) or a proton at each O, or a hydride beside each metal atom, relaxed, undid that and relaxed again, and kept any form that was over 0.04 eV lower with no O–O or metal–metal bond. A wider search can still find lower ones. A sputtered or ALD film isn't made so, and its structure may differ.", "known_errors": "An initial-state shift can have the wrong sign beside a defect: in our first 450 or so defects, r²SCAN's hole added 0.4 to 1.0 eV at a hydroxyl, and took 0.3 to 1.0 eV from a metal with trapped electrons, 0.2 ± 0.1 from a hydride's metal and 0.1 ± 0.2 from an O beside a vacancy. Beside a charged defect that was alone, with no free carriers, the shifts would be roughly 0.2 eV higher for each positive charge and lower for each negative one, which can be 100% of them, and that isn't added. The few drawn atoms leave the zero of the shifts with a hole unsure by about 0.04 eV, or 8% of a shift of 0.5 eV. In five defects' cells, a cutoff of 600 eV or four k-points moved r²SCAN's shifts by at most 0.01 eV, or 2% of their mean size. Between gases, such shifts were within about 5% of those of PySCF with all electrons, though each metal had only two or three gases. No larger cell was tried, and no second code has repeated a film.", "lab_check": "Against hydroxyls' measured O 1s shifts in eight crystalline hydroxides and oxyhydroxides, r²SCAN's were 14% (0.16 eV) off on average, mostly too small, which passes our bar of 25%. LAK's and HSE06's were 12% off. In amorphous InGaZnO₄, ZnGa₂O₄ and ZnAl₂O₄, seven separations of O 1s from a metal's line, less the same in that metal's own oxide, were 92% (0.23 eV) off in r²SCAN, which misses that bar, though the sources themselves scatter by 0.1 to 0.3 eV. The shifts of metal–metal bonds in GaSe and InSe had the right sign and were 33% too small, but are too few for a test. No shift at a vacancy or a hydride was checked.", "series": "XPS shifts: oxygen vacancies in amorphous In–Ga oxide (In:Ga = 1:1)", "cell": {"name": "cell 4, site 131", "atoms_with_no_defect": "In36 Ga36 O108", "side_Å": 13.31, "film's_density_g/cm³": 6.02}, "charge": "0", "metals_about_the_vacant_site_in_the_perfect_film": "In2Ga", "atoms_within_4_Å_of_the_defect_or_described_below,_by_their_numbers_in_this_cell,_xyz_in_Å": "the vacant site: 0.00 0.00 0.00; Ga 51: 0.03 1.05 -1.29; In 29: 0.76 0.76 1.57; In 7: -1.55 -1.14 0.66; O 100: -0.91 -0.22 2.60; O 109: 1.55 0.63 -2.31; O 103: 2.63 1.05 0.66; O 150: -2.90 0.02 -0.50; O 148: -1.14 0.68 -2.71; O 127: -0.26 2.89 -1.04; O 121: -0.25 2.49 2.14; O 140: -1.50 -2.88 -0.57; O 131: 2.78 -1.70 -0.69; O 114: 0.06 -1.89 -2.96; O 115: -0.76 -2.97 1.90; Ga 48: 3.66 -0.17 -0.23; In 14: 2.09 -1.43 -2.67; Ga 46: -1.91 3.47 -0.52", "about_this_form": ["This form is a minimum in r²SCAN, but not in HSE06. Relaxing it in HSE06 in our DFT code led to another structure, with a move of 0.6 Å. All values here, HSE06's included, are at r²SCAN's structure."], "atoms": [{"line": "O 1s of atom 100", "is": "the most changed O within 4 Å", "neighbours_(and_how_many_O_each_metal_has)": "In at 2.19 Å (4 O), In at 2.20 Å (5 O), In at 2.21 Å (6 O), In at 2.24 Å (5 O)", "from_the_defect_Å": 2.76, "in_the_perfect_film": "In at 2.17 Å (5 O), In at 2.17 Å (5 O), In at 2.19 Å (6 O), In at 2.31 Å (6 O)", "moved_from_there_Å": 0.03, "initial-state_shift_in_r²SCAN_eV": 0.38, "of_which_the_change_from_the_perfect_film_eV": 0.24, "shift_with_the_hole_eV": {"r²SCAN": -0.18, "LAK": -0.21, "HSE06": -0.2}}, {"line": "Ga 2p of atom 51", "is": "a metal with a share of the trapped electrons", "neighbours": "O at 1.88, 1.88 and 1.88 Å; nearest metal In at 2.97 Å", "from_the_defect_Å": 1.67, "in_the_perfect_film": "O at 1.83, 1.85, 1.85 and 1.85 Å; nearest metal Ga at 3.03 Å", "moved_from_there_Å": 0.2, "s_electrons_gained_in_r²SCAN": 0.07, "initial-state_shift_in_r²SCAN_eV": 0.34, "of_which_the_change_from_the_perfect_film_eV": 0.47, "shift_with_the_hole_eV": {"r²SCAN": -0.37, "LAK": -0.4, "HSE06": -0.38}}, {"line": "In 3d of atom 29", "is": "a metal with a share of the trapped electrons", "neighbours": "O at 2.09, 2.10, 2.19 and 2.21 Å; nearest metal Ga at 2.97 Å", "from_the_defect_Å": 1.91, "in_the_perfect_film": "O at 2.09, 2.09, 2.09, 2.13 and 2.17 Å; nearest metal Ga at 3.21 Å", "moved_from_there_Å": 0.21, "s_electrons_gained_in_r²SCAN": 0.06, "initial-state_shift_in_r²SCAN_eV": 0.47, "of_which_the_change_from_the_perfect_film_eV": 0.48, "shift_with_the_hole_eV": {"r²SCAN": -0.03, "LAK": -0.03, "HSE06": -0.06}}], "other_atoms_within_4_Å": {"columns": "the atom (and its neighbours), its distance from the defect in Å, its initial-state shift in r²SCAN, and the change in that from the perfect film, in eV", "rows": ["In 7 (5 O, was 6 O) 2.03 0.07 0.57", "O 109 (In2Ga) 2.85 -0.09 0.08", "O 103 (InGa2) 2.90 0.27 0.03", "O 150 (In3) 2.94 -0.29 0.18", "O 148 (InGa2) 3.02 0.04 -0.01", "O 127 (Ga3) 3.09 0.12 -0.04", "O 121 (In3) 3.29 0.10 0.07", "O 140 (In2Ga) 3.29 -0.46 0.17", "O 131 (In2Ga) 3.33 0.18 0.07", "O 114 (InGa2) 3.51 0.00 -0.01", "O 115 (In4) 3.61 -0.32 0.07", "Ga 48 (4 O) 3.67 -0.22 0.02", "In 14 (6 O) 3.68 -0.07 0.02", "Ga 46 (4 O) 4.00 0.04 -0.03"]}, "initial-state_shifts_in_r²SCAN_of_the_cell's_107_O": {"mean_change_from_the_perfect_film_of_the_11_within_4_Å_eV": 0.08, "greatest_eV": {"here": 1.0, "at_the_same_sites_in_the_perfect_film": 0.99}, "number_over_+0.8_eV": {"here": 1, "at_the_same_sites_in_the_perfect_film": 1}}, "mean_seconds_for_one_hole_on_16_vCPUs,_with_the_last_two_starting_from_r²SCAN's_orbitals": {"the start in PBEsol": 330, "r²SCAN": 470, "LAK": 500, "HSE06": 3058}, "run_times": ["r²SCAN ground state, with core levels and field gradients, in VASP, 2 runs (179 to 180 atoms): 750 to 800 s each on 16 vCPUs (AMD EPYC).", "single points with a core hole in r²SCAN, then LAK, then HSE06, in VASP, 3 runs (179 atoms): 4,076 to 4,650 s each on 16 vCPUs (AMD EPYC, Intel Xeon).", "LAK ground state, with core levels and field gradients, in VASP (179 atoms): 826 s on 16 vCPUs (Intel Xeon).", "HSE06 ground state, with core levels and field gradients, in VASP (179 atoms): 2,988 s on 16 vCPUs (Intel Xeon)."]}